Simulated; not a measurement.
{"formula": "Ti2Pt2GaAl", "space_group": "P-6m2", "property": "magnetic moments under pressure", "method": {"name": "r²SCAN, from cells of slightly less and more volume with the shape and atoms relaxed, at 0 K", "program": "dft", "known_error": "In our tests of r²SCAN on three strongly magnetic metals, the net moment's fall with pressure was within 12% of the measured one in two of them, but three times too small in YFe₂, and in 29 crystals whose d ln m/d ln V was 1 or more, another meta-GGA found no magnetic order in half, and typically differed by a factor of two in the rest."}, "notes": ["The values leave out spin–orbit coupling.", "The remaining notes are on the crystal's structure and ground state.", "r²SCAN can give a metal moments that are too large, or that the real one lacks, and can choose the wrong order."], "structure": {"cell": {"a": 4.38, "c": 5.526}, "sites": [["Ti", "2g", 0, 0, 0.2562], ["Pt", "1c", "1/3", "2/3", 0], ["Pt", "1f", "2/3", "1/3", 0.5], ["Ga", "1d", "1/3", "2/3", 0.5], ["Al", "1e", "2/3", "1/3", 0]], "relaxed_in": "r²SCAN", "starting_structure": "a calculated one from the Open Quantum Materials Database"}, "values": {"log_moment_slope_with_log_volume": 3.14, "hydrostatic_bulk_modulus_GPa": 164}, "ground_state": {"method": "r²SCAN", "program": "dft", "energy_above_hull_meV_per_atom": 13, "magnetic_order": "antiferromagnetic"}, "notes_on_the_results": {"notes": ["With 2% less and more volume (steps of 0.02 in ln V), and the shape and atoms relaxed, in the same magnetic order, the pressure changes by +3.42 and −3.13 GPa, which is a bulk modulus of 164 GPa. Each 1% of volume changes a by 0.22% and c by 0.56%.", "The integral of the spin density's size, which is 0.20 μB per atom, changes by −6.66% when squeezed and by +5.88% when stretched, so d ln m/d ln V is 3.14."]}, "run_times": {"this_property": ["r²SCAN relaxation in a fixed cell, 5 runs (12 atoms, 605 k-points, spin-polarised): from 20 s (1 step) to 36 s (3 steps) on 16 vCPUs (AMD EPYC), summing to 2.2 min."]}}